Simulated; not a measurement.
{"formula": "Ba(OH)I", "space_group": "Pnma", "property": "Seebeck coefficient against doping and temperature", "of": {"carriers": "electrons"}, "method": {"name": "Boltzmann equation at a constant relaxation time, on r²SCAN's bands with spin–orbit coupling and without rVV10", "program": "The DFT code and BoltzTraP2 26.3.1", "known_error": "In our only tests with gaps over 1 eV in r²SCAN, on three oxides and TiCoSb, whose gaps reach 2.2 eV, it fell short of all 14 measured coefficients, typically by a third. Our checks add no k-points between the lines that a note describes, so a value can occasionally be off by several times what they show, above all where many bands cross near an edge, as in a supercell."}, "notes": ["Each mass is that of one parabolic band with as many electrons and the same conductivity or Seebeck coefficient.", "The values without an axis are for grains of all orientations side by side.", "While one sign of carrier conducts, the coefficient depends on how the relaxation time changes with energy, and not on its length. The second set of values has scattering in proportion to the density of states, which in doped crystals missed measurements by more, nearly always falling short, and sometimes had the wrong sign.", "The highest power factor is sought among the dopings of 10¹⁷ to 10²¹ per cm³ that give the coefficient the carriers' own sign, and leave the Fermi level within 0.5 eV of the gap.", "Doping only moves the Fermi level in the static crystal's bands, which is crude at 10²¹ per cm³. Phonon drag and polarons are left out, and whether the crystal can be so doped or so heated isn't calculated.", "The remaining notes are on the crystal's structure and ground state.", "The gap in r²SCAN+rVV10 is typically 20 to 30% too narrow, by our tests.", "With spin–orbit coupling a gap in r²SCAN+rVV10 is usually too narrow, so it needn't be nearer the real one than the gap without."], "structure": {"cell": {"a": 7.981, "b": 4.481, "c": 11.002}, "sites": [["Ba", "4c", 0.1884, 0.25, 0.0813], ["O", "4c", 0.3676, 0.25, 0.4646], ["H", "4c", 0.285, 0.25, 0.4005], ["I", "4c", 0.4695, 0.25, 0.8195]], "relaxed_in": "r²SCAN+rVV10", "starting_structure": "a calculated one from the Materials Project"}, "values": {"net_doping_per_cm3": [1e+18, 1e+19, 1e+20, 1e+21], "seebeck_coefficient_microvolt_per_K": {"300 K": [-470, -278, -116, -38], "600 K": [-576, -379, -195, -74], "900 K": [-641, -444, -253, -104]}, "seebeck_coefficient_with_scattering_by_density_of_states_microvolt_per_K": {"300 K": [-407, -216, -70, 21], "600 K": [-503, -307, -127, 8], "900 K": [-560, -362, -172, -15]}, "seebeck_coefficient_by_axis_microvolt_per_K": {"a": {"300 K": [-477, -284, -121, -35], "600 K": [-582, -385, -199, -74], "900 K": [-645, -448, -257, -104]}, "b": {"300 K": [-469, -276, -117, -44], "600 K": [-579, -382, -200, -81], "900 K": [-648, -450, -260, -109]}, "c": {"300 K": [-469, -276, -112, -14], "600 K": [-562, -365, -177, -46], "900 K": [-617, -420, -227, -82]}}, "conductivity_over_relaxation_time_1e18_per_ohm_m_s": {"300 K": [0.045, 0.45, 4.4, 31], "600 K": [0.042, 0.42, 4.1, 29], "900 K": [0.037, 0.36, 3.5, 25]}, "conductivity_over_relaxation_time_by_axis_1e18_per_ohm_m_s": {"a": {"300 K": [0.024, 0.24, 2.5, 19], "600 K": [0.024, 0.24, 2.4, 17], "900 K": [0.021, 0.21, 2.1, 15]}, "b": {"300 K": [0.08, 0.8, 7.8, 62], "600 K": [0.076, 0.76, 7.3, 57], "900 K": [0.067, 0.67, 6.5, 49]}, "c": {"300 K": [0.03, 0.3, 3.0, 12], "600 K": [0.027, 0.27, 2.5, 12], "900 K": [0.021, 0.21, 2.0, 11]}}, "fermi_level_above_the_conduction_band_bottom_eV": {"300 K": [-0.07, -0.01, 0.09, 0.32], "600 K": [-0.21, -0.09, 0.06, 0.29], "900 K": [-0.37, -0.19, 0.0, 0.26]}, "conductivity_mass_in_electron_masses": {"300 K": [0.63, 0.63, 0.64, 0.9], "600 K": [0.67, 0.67, 0.69, 0.98], "900 K": [0.77, 0.77, 0.8, 1.1]}, "seebeck_mass_in_electron_masses": {"300 K": [0.84, 0.85, 0.93, 1.3], "600 K": [0.95, 0.95, 0.99, 1.3], "900 K": [1.0, 1.1, 1.1, 1.3]}, "highest_power_factor_over_relaxation_time_1e10_W_per_m_K2_s": {"300 K": 6.0, "600 K": 18, "900 K": 30}, "doping_at_that_power_factor_per_cm3": {"300 K": 1e+20, "600 K": 3e+20, "900 K": 5e+20}, "seebeck_coefficient_at_that_power_factor_microvolt_per_K": {"300 K": -114, "600 K": -124, "900 K": -146}, "gap_of_these_bands_eV": 4.49}, "ground_state": {"method": "r²SCAN+rVV10", "program": "dft", "energy_above_hull_meV_per_atom": 0, "magnetic_order": "none"}, "notes_on_the_results": {"notes": ["The bands have a gap of 4.49 eV, against a gap of 4.78 eV without spin–orbit coupling.", "Within 0.3 eV of their bottom, the conduction bands have minima at Γ (one valley) and at Γ (one valley, 0.05 eV higher).", "The sums count the calculated bands' states within 1.2 eV of the band edges, with BoltzTraP2's limit on the Fermi function's argument (fd._FD_XMAX) set to 60. For the second set, our script finds the mean squared velocity at each energy in bins of 0.005 meV, on up to eight randomly shifted k-meshes.", "BoltzTraP2 interpolated the bands from 289 k-points that symmetry leaves distinct, and misses further points near the edges by about 1 meV. The crystal's lattice planes lie up to 11.0 Å apart, so each k-point near a band edge was put on a line of 12 across the zone, at right angles to those planes. As a check, the sums were repeated with lines of half as many, and with a Fourier series that is smoother from one line to the next, each time with other random shifts. That changes the given tables of Seebeck coefficients and conductivities by 5% or less, with a coefficient's size taken as at least 86 μV/K and at most 500."]}, "run_times": {"this_property": ["r²SCAN single point, 2 runs (16 atoms): 10 s (30 k-points) and 23 s (108 k-points) on 4 vCPUs (AMD EPYC).", "r²SCAN single point with band energies (16 atoms, 30 k-points, bands at 66 k-points): 23 s on 16 vCPUs (Intel Xeon).", "r²SCAN single point with band energies, 2 runs (16 atoms, 30 k-points): 13 s (bands at 6 k-points) and 14 s (bands at 9 k-points) on 4 vCPUs (AMD EPYC).", "r²SCAN+SOC single point with band energies, 3 runs (16 atoms, 30 k-points): from 15 s (bands at 28 k-points) to 43 s (bands at 84 k-points) on 16 vCPUs (AMD EPYC), summing to 83 s.", "r²SCAN+SOC single point with band energies (16 atoms, 30 k-points, bands at 161 k-points): 3.5 min on 16 vCPUs (Intel Xeon).", "BoltzTraP2, band interpolation and Boltzmann transport, 3 runs (16 atoms, 16 bands): from 14 s to 15 s (both of those: 289 irreducible k-points) on 4 vCPUs (Intel Xeon), summing to 44 s.", "BoltzTraP2, band interpolation and search for valleys (16 atoms, 16 bands, 134 irreducible k-points): 2 s on 4 vCPUs (AMD EPYC).", "Together these used 91 vCPU-minutes."]}}